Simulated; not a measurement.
{"formula": "Ba2CeTcO6", "space_group": "Fm-3m", "property": "orbital make-up of the electronic states", "method": {"name": "r²SCAN, with Löwdin's projections of the states", "program": "our DFT code", "known_error": "In our tests on 61 crystals, our DFT code and VASP agreed within 0.05 eV on a centre and 1 point on a share nine times in ten, but another choice of orbitals often changes a share by 10 to 60% of itself, and typically moves a centre by 0.1 eV, or by 0.3 for an early metal's d and 0.7 for a metal's p."}, "notes": ["Our DFT code projects the states on free atoms' orbitals, made orthogonal by Löwdin's method, and our own script averages over energy, so counts and shares are approximate.", "A shell's centre is the mean energy of the middle 80% of its filled states, over all its element's atoms, and its marks are the means around their 10% and 90% points. Its count includes its share of the bonds, so a formally empty shell has one too.", "What a shell has below the lowest energy that is counted, as in the 2s bands of N, O and F, is left out, so its count can be short.", "Energies are from the valence-band top, and states are counted down to −12 eV, or −17 for Ba 5p. A shell may have gaps between its marks, so its centre is a mean and needn't be a level. Weight in a distant band can pull a mark far out, and the centre too.", "The shares of the highest filled and the lowest empty state are means over any states that are degenerate with them. Those within 0.3 eV can differ, since a flatter band nearby can outweigh that state.", "The rest of the states lies in shells that aren't named, such as most elements' outer s, or in no orbital, as between the atoms. Most metals' empty p shells aren't projected on, so their neighbours' counts and shares take in part of that weight.", "The empty d shell of Ba is projected on for the shares, and not for the counts.", "The d shells of Ba and Ce are wide enough to take in part of the neighbours' states, so their weight in the filled states can be too high.", "These states are calculated without spin–orbit coupling, which would split Ba 5p and Ce 4f.", "The remaining notes are on the crystal's structure and ground state.", "r²SCAN can choose the wrong magnetic order, or give one to a crystal that really has none."], "caution": "The crystal's structure or ground state is in some doubt; see the notes after the results.", "values": {"filled_shells": {"Ba 5p": {"electrons_per_atom": 5.9, "centre_eV": -12.6, "lower_mark_eV": -12.8, "upper_mark_eV": -12.1}, "Ce 5d": {"electrons_per_atom": 1.5, "centre_eV": -4.19, "lower_mark_eV": -5.8, "upper_mark_eV": -2.1}, "Ce 4f": {"electrons_per_atom": 1.0, "centre_eV": -2.75, "lower_mark_eV": -4.4, "upper_mark_eV": -0.5}, "Tc 4d": {"electrons_per_atom": 4.7, "centre_eV": -3.6, "lower_mark_eV": -5.8, "upper_mark_eV": -0.4}, "O 2p": {"electrons_per_atom": 4.9, "centre_eV": -3.51, "lower_mark_eV": -5.4, "upper_mark_eV": -2.1}}, "shares_within_0.3_eV_of_the_valence_band_top_percent": {"Tc 4d": 54, "O 2p": 37, "Ce 4f": 4, "Ba 5d": 2, "the rest": 1}, "shares_within_0.3_eV_of_the_conduction_band_bottom_percent": {"Ce 4f": 91, "Tc 4d": 5, "O 2p": 2, "Ba 5d": 1}, "shares_of_the_highest_filled_state_percent": {"Tc 4d": 55, "O 2p": 42, "Ba 5d": 2, "the rest": 1}, "shares_of_the_lowest_empty_state_percent": {"Ce 4f": 99, "Ba 5d": 1}}, "structure": {"cell": {"a": 8.473}, "sites": [["Ba", "8c", 0.25, 0.25, 0.25], ["Ce", "4a", 0, 0, 0], ["Tc", "4b", 0.5, 0.5, 0.5], ["O", "24e", 0.2628, 0, 0]], "relaxed_in": "r²SCAN", "starting_structure": "a calculated one from the Alexandria database"}, "ground_state": {"method": "r²SCAN", "program": "our DFT code", "energy_above_hull_meV_per_atom": 0, "magnetic_order": "antiferromagnetic"}, "notes_on_the_results": {"notes": ["The highest energy at which Ba 5p holds most of the states is −12.38 eV, and the next band begins 6.05 eV above that.", "The remaining notes are on the crystal's structure and ground state.", "Without a U, the gap in r²SCAN of a compound with moments on an open d shell can be several times too narrow."]}, "run_times": {"this_property": ["Our DFT code, r²SCAN single point with density of states, 2 runs (20 atoms, 100 k-points, 700-point k-mesh for the density of states, spin-polarised): 42 to 66 s each on 16 vCPUs (AMD EPYC).", "Of these, the runs added for the analysis of the shells (methods run: r²SCAN) used 11 vCPU-minutes.", "Of these, the runs added for the analysis of the band edges (methods run: r²SCAN) used 18 vCPU-minutes.", "A calculation may also rest on runs that weren't added for it."]}}